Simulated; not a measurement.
{"formula": "Sc2PtSi2", "space_group": "P4/mbm", "property": "band gap", "method": {"name": "HSE06, without phonons or spin–orbit coupling", "program": "dft", "known_error": "In our tests HSE06 closed several narrow gaps, of up to 0.3 eV, and an optical one of 0.75 eV. A zero can also be false where the real crystal has a lower symmetry."}, "structure": {"cell": {"a": 6.282, "c": 4.24}, "sites": [["Sc", "4g", 0.1709, 0.6709, 0], ["Pt", "2b", 0, 0, 0.5], ["Si", "4h", 0.3652, 0.8652, 0.5]], "relaxed_in": "r²SCAN", "starting_structure": "a calculated one from the Open Quantum Materials Database"}, "values": {"band_gap_eV": 0.0, "band_gap_with_spin_orbit_eV": null}, "ground_state": {"method": "r²SCAN", "program": "dft", "energy_above_hull_meV_per_atom": 2, "band_gap_eV": 0.0, "band_gap_with_spin_orbit_eV": 0.0, "magnetic_order": "none"}, "notes_on_the_results": {"notes": ["HSE06 with spin–orbit coupling wasn't run, since so plain a metal would have no gap with it either."]}, "run_times": {"this_property": ["HSE06 single point with band energies (10 atoms, 108 k-points, bands at 8 k-points): 1.9 min on 16 vCPUs (AMD EPYC)."]}}